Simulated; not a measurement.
{"formula": "MgAl2O4", "space_group": "Fd-3m", "property": "the band gap as a Kohn–Sham gap plus an explicit derivative discontinuity", "method": {"name": "the GLLB-SC potential, starting from the crystal as relaxed in r²SCAN", "program": "GPAW 26.7.0", "run_in": "GLLB-SC", "in_general": "Kuisma and colleagues' potential (2010) models exact exchange, and jumps when an electron is added. It runs self-consistently on the ground state's structure, in any antiferromagnetic order, without spin–orbit coupling. Against measured gaps (Tran and Blaha's list, 2017), at measured cells, ours err by 0.35 eV without bias for 29 common s–p semiconductors. They average 0.8 eV too high for 19 wide-gap insulators, and 0.9 too low for four copper(I) compounds. GPAW gives the levels and the discontinuity, and our own scripts find the band edges. Any check in JDFTx uses pseudopotentials from an atomic solver of our own, since it can't read GPAW's files."}, "values": {"band_gap_in_GLLB-SC_in_eV": 9.02, "excess_of_the_least_direct_gap_over_the_band_gap_in_GLLB-SC_in_eV": 0.01}, "structure": {"origin_choice": 2, "cell": {"a": 8.084}, "sites": [["Mg", "8a", 0.125, 0.125, 0.125], ["Al", "16d", 0.5, 0.5, 0.5], ["O", "32e", 0.2636, 0.2636, 0.2636]], "relaxed_in": "r²SCAN", "starting_structure": "a measured one from the Crystallography Open Database"}, "notes_on_the_results": {"notes": ["Band gap in GLLB-SC, by GPAW, on the structure that r²SCAN gave: 9.02 eV, indirect, from a point near k = (0.24, 0.24, 0.05) to Γ. At their nearest, the two edges' k-points lie 0.26 Å⁻¹ apart. The least direct gap is 9.04 eV, at Γ. Here k is in the reciprocal axes of the conventional cell.", "The Kohn–Sham levels lie 6.51 eV apart, and the derivative discontinuity raises the empty ones by 2.51 eV.", "Band gap in r²SCAN itself, by our DFT code in the ground state: 6.20 eV, indirect, from a point near k = (0.24, 0.24, 0.05) to Γ."]}, "run_times": {"this_calculation": ["GPAW, GLLB-SC ground state and band-edge search (14 atoms, 4×4×4 k-mesh): 2.1 min on 16 vCPUs (Intel Xeon)."]}}